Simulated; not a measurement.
{"formula": "LaCrSnO6", "space_group": "P-31c", "property": "band gap and magnetic moments under pressure", "method": {"name": "r²SCAN+U (U = 1 eV on Cr), from cells of slightly less and more volume with the shape and atoms relaxed, at 0 K", "program": "dft", "known_error": "In our tests of r²SCAN on nine mostly stiff crystals without moments, the gap's dE/d ln V was on average 1.0 eV from the measured one and its dE/dP 7 meV per GPa, though a soft crystal's error per GPa can be many times that, and those tests say nothing of a magnet's slopes."}, "notes": ["The slopes leave out spin–orbit coupling, which can change them.", "The remaining notes are on the crystal's structure and ground state.", "r²SCAN+U can choose the wrong magnetic order, or give one to a crystal that really has none."], "caution": "Some of these results are doubtful; see the notes after them.", "structure": {"cell": {"a": 5.202, "c": 10.238}, "sites": [["La", "2b", 0, 0, 0], ["Cr", "2c", "1/3", "2/3", 0.25], ["Sn", "2d", "2/3", "1/3", 0.25], ["O", "12i", 0.0251, 0.3908, 0.1441]], "relaxed_in": "r²SCAN+U (U = 1 eV on Cr)", "starting_structure": "a calculated one from the Open Quantum Materials Database"}, "values": {"gap_slope_with_pressure_meV_per_GPa": 0.2, "gap_slope_with_log_volume_eV": -0.03, "least_direct_gap_slope_with_log_volume_eV": -0.92, "log_moment_slope_with_log_volume": 0.99, "hydrostatic_bulk_modulus_GPa": 134}, "ground_state": {"method": "r²SCAN+U", "program": "dft", "energy_above_hull_meV_per_atom": 171, "band_gap_eV": 0.56, "band_gap_with_spin_orbit_eV": 0.55, "magnetic_order": "ferromagnetic"}, "notes_on_the_results": {"notes": ["With 2% less and more volume (steps of 0.02 in ln V), and the shape and atoms relaxed, in the same magnetic order, the pressure changes by +2.78 and −2.58 GPa, which is a bulk modulus of 134 GPa. Each 1% of volume changes a by 0.19% and c by 0.61%.", "The r²SCAN+U gap changes by −1 meV when squeezed and by −2 meV when stretched, so dE/d ln V is −0.03 eV and dE/dP is 0.2 meV per GPa. The two sides differ, so that slope is rough.", "The least direct gap changes by +19 meV when squeezed and by −18 meV when stretched, so its dE/d ln V is −0.92 eV and its dE/dP is 6.8 meV per GPa.", "The integral of the spin density's size, which is 0.17 μB per atom, changes by −1.87% when squeezed and by +2.09% when stretched, so d ln m/d ln V is 0.99. The net moment doesn't change.", "A small strain leads to a lower energy, so the structure may be unstable, and these results are for it with its symmetry kept.", "A slope of under 1 eV in the volume is within the method's error, so even its sign is unsure.", "The remaining notes are on the crystal's structure and ground state.", "In our tests on oxides of tetravalent or pentavalent Cr, so narrow a gap in r²SCAN with a U was typically a quarter of HSE06's. So it may be several times too narrow, though the only one that we could set against measurement was too wide."]}, "run_times": {"this_property": ["r²SCAN+U relaxation in a fixed cell, 5 runs (18 atoms, 196 k-points, spin-polarised): from 11 s (1 step) to 33 s (5 steps) on 16 vCPUs (AMD EPYC), summing to 1.8 min.", "r²SCAN+U single point with band energies, 3 runs (18 atoms, 196 k-points, spin-polarised): from 14 s (bands at 32 k-points) to 15 s (bands at 34 k-points) on 16 vCPUs, summing to 44 s.", "Together these used 40 vCPU-minutes."]}}